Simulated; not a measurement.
{"formula": "W3CrB4", "space_group": "Imm2", "property": "relaxed structure and formation energy", "method": {"name": "r²SCAN", "program": "our DFT code", "known_error": "On magnetic metals in our tests, it missed measured formation enthalpies by 0.08 eV per atom and volumes by 2% on average. Its competing phases and elements may have used any of our builds. Put on one zero, their energies agreed within 0.13 meV per atom in nine of ten, but about one magnetic run in fifty ended in another state."}, "notes": ["A learned potential took the relaxation's first steps, and DFT finished it. No distortion of lower symmetry was looked for, except any that an order of spins or orbitals brings, so the crystal may be unstable against one.", "The values with spin–orbit coupling rest on a further run, with no atom moved and the spins started along c. All the others leave it out. In our tests on six compounds, our DFT code and VASP differed by 0.01 eV per atom on average in the coupling's effect on the formation energy.", "The hull is built from a list of measured and predicted phases of these elements, in the same method. Most of those were relaxed by a learned potential and then loosely by DFT, which in a few left the potential's cell as it was.", "In our tests the cohesive energies of 22 transition metals missed by 0.4 eV per atom on average, and a compound carries its elements' errors in proportion.", "The states at the Fermi level are averaged over about 0.1 eV.", "A label such as W1 counts that element's sites, in the structure's order.", "The formation energy is relative to bcc W, antiferromagnetic bcc Cr and α-rhombohedral B.", "r²SCAN puts the magnetic metals Cr, Fe and Co too low in energy beside many of their compounds, so one that has been made can seem unstable, most of all where that element is among its competing phases. In our tests, the formation energies of CoSb, Co₂P, Zr₂Co, HfCo₂, FeGe, FeSi and Cr₃Si lay about 0.1 to 0.2 eV per atom above measured ones, but those of Pt's alloys with Cr or Fe (CrPt₃, FePt, FePt₃ and Fe₃Pt) lay about as far below.", "r²SCAN can give a metal moments that are too large, or that the real one lacks, and can choose the wrong order."], "values": {"formation_energy_eV_per_atom": -0.399, "energy_above_hull_meV_per_atom": 0, "cohesive_energy_eV_per_atom": 6.92, "band_gap_eV": 0.0, "states_at_fermi_level_per_eV_per_atom": 0.29, "unenhanced_sommerfeld_coefficient_mJ_per_K2_per_mol_of_atoms": 0.69, "density_g_per_cm3": 13.47, "volume_Å3_per_atom": 9.96, "magnetic_order": "antiferromagnetic", "kind_of_order_is_decided_in_this_method": true, "net_moment_μB_per_formula_unit": 0.0, "formation_energy_with_spin_orbit_eV_per_atom": -0.382, "band_gap_with_spin_orbit_eV": 0.0, "states_at_fermi_level_with_spin_orbit_per_eV_per_atom": 0.27, "dimensions_of_bonding": 3, "is_polar": true, "nearest_neighbours_Å": {"B–B": 1.84, "Cr–B": 2.22, "W–B": 2.29}, "neighbours": {"W1": "7 B (4 at 2.31, 2 at 2.36 and 1 at 2.50 Å) and 10 W at 2.82 to 3.12 Å", "W2": "7 B (4 at 2.31, 2 at 2.34 and 1 at 2.50 Å), 2 Cr at 2.79 Å and 8 W (4 at 2.82, 2 at 3.09 and 2 at 3.12 Å)", "W3": "7 B (4 at 2.29, 1 at 2.31 and 2 at 2.32 Å), 4 Cr at 2.80 Å and 6 W (2 at 2.91, 2 at 3.09 and 2 at 3.12 Å)", "Cr": "7 B (2 at 2.22, 4 at 2.27 and 1 at 2.40 Å) and 6 W (2 at 2.79 and 4 at 2.80 Å)", "B1": "2 B at 1.88 Å (111° apart) and 7 W (4 at 2.31, 2 at 2.32 and 1 at 2.50 Å)", "B2": "2 B at 1.84 Å (114° apart), 2 Cr at 2.22 Å and 5 W (4 at 2.31 and 1 at 2.50 Å)", "B3": "2 B at 1.88 Å (111° apart), 6 W (4 at 2.29 and 2 at 2.36 Å) and 1 Cr at 2.40 Å", "B4": "2 B at 1.84 Å (114° apart), 4 Cr at 2.27 Å and 3 W (1 at 2.31 and 2 at 2.34 Å)"}, "shortest_distances_of_other_pairs_Å": {"Cr–Cr": 3.09}, "lowest_mixture_of_other_formulas": [{"formula": "WB", "space_group": "I4_1/amd", "share_of_atoms": 0.5, "formation_energy_eV_per_atom": -0.379, "structure_is_from": "the Materials Project"}, {"formula": "WCrB2", "space_group": "Amm2", "share_of_atoms": 0.5, "formation_energy_eV_per_atom": -0.402, "structure_is_from": "the Materials Project"}], "energy_above_that_mixture_meV_per_atom": -8}, "structure": {"cell": {"a": 3.116, "b": 3.089, "c": 16.568}, "sites": [["W", "2a", 0, 0, 0], ["W", "2a", 0, 0, 0.3934], ["W", "2b", 0, 0.5, 0.6484], ["Cr", "2b", 0, 0.5, 0.2531], ["B", "2a", 0, 0, 0.544], ["B", "2a", 0, 0, 0.8489], ["B", "2b", 0, 0.5, 0.1081], ["B", "2b", 0, 0.5, 0.788]], "relaxed_in": "r²SCAN", "before_relaxation": {"source": "a calculated one from the Open Quantum Materials Database", "space_group": "Imm2", "cell": {"a": 3.088, "b": 3.099, "c": 16.737}, "sites": [["W", "2a", 0, 0, 0], ["W", "2a", 0, 0, 0.3926], ["W", "2b", 0, 0.5, 0.6485], ["Cr", "2b", 0, 0.5, 0.2532], ["B", "2a", 0, 0, 0.5439], ["B", "2a", 0, 0, 0.8481], ["B", "2b", 0, 0.5, 0.1076], ["B", "2b", 0, 0.5, 0.7879]]}}, "notes_on_the_results": {"notes": ["Another structure of this formula, one built by analogy with a form of W₃MnB₄, in space group Pmm2, lies 4 meV per atom above the crystal, which counts as a tie, and has nearly the same volume.", "Its electrons could fill whole bands, but these overlap the next by at least 1.44 eV."]}, "run_times": {"relaxation_and_ground_state": ["The learned potential PET-OMat, first guess at the structure, which DFT may not use (8 atoms): 9 s on 4 vCPUs (AMD EPYC).", "Our DFT code, r²SCAN single point, 8 runs (8 atoms): from 16 s (120 k-points, spin-polarised) to 43 s (392 k-points, spin-polarised, light settings) on 4 vCPUs (Intel Xeon), summing to 3.8 min.", "Our DFT code, r²SCAN single point, 12 runs (spin-polarised): from 8 s (8 atoms, 1,024 k-points) to 62 s (32 atoms, 144 k-points, light settings) on 16 vCPUs, summing to 5.4 min.", "Our DFT code, r²SCAN relaxation, 3 runs (spin-polarised): from 16 s (8 atoms, 480 k-points, 7 steps) to 56 s (16 atoms, 240 k-points, 5 steps) on 16 vCPUs, summing to 95 s.", "Our DFT code, r²SCAN single point with band energies (16 atoms, 576 k-points, bands at 463 k-points, spin-polarised): 46 s on 16 vCPUs (AMD EPYC).", "Our DFT code, r²SCAN single point with density of states (16 atoms, 135 k-points, 1,080-point k-mesh for the density of states, spin-polarised): 17 s on 16 vCPUs (AMD EPYC).", "Our DFT code, r²SCAN+SOC single point with density of states (16 atoms, 135 k-points, 1,080-point k-mesh for the density of states): 1.8 min on 16 vCPUs (Intel Xeon).", "Together these used 2.9 vCPU-hours."]}}